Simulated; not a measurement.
{"formula": "CsNp2F8", "space_group": "C2/m", "property": "relaxed structure and formation energy", "method": {"name": "r²SCAN", "program": "dft", "known_error": "On compounds of Pa to Cm in our tests, with or without rVV10, it missed over 50 measured formation enthalpies by 0.07 to 0.08 eV per atom and 147 volumes by 2.2% on average."}, "notes": ["A learned potential took the relaxation's first steps, and DFT finished it. No distortion of lower symmetry was looked for, except any that an order of spins or orbitals brings, so the crystal may be unstable against one.", "The values with spin–orbit coupling rest on a further run, with no atom moved and the spins started along c. All the others leave it out. With Pa to Cm we haven't tested the coupling's effect on the formation energy against measurement, and it can differ much between functionals and between programs.", "The hull is built from a list of measured and predicted phases of these elements, in the same method. Most of those were relaxed by a learned potential and then loosely by DFT, which in a few left the potential's cell as it was.", "In our tests the cohesive energies of Th to Cm missed by up to 1 eV per atom.", "The states at the Fermi level are averaged over about 0.1 eV.", "A label such as F1 counts that element's sites, in the structure's order.", "The formation energy is relative to bcc Cs, α-Np and F₂ molecules.", "Our list of phases has no other structure of this formula, so none was compared.", "A partly filled 5f shell has several states in r²SCAN, and a calculation can end in one that is up to 0.1 eV per atom above the lowest, with another gap and another ranking of the magnetic orders.", "The moments on neptunium are the spins alone, without the orbital moment, which opposes the spin and is usually as large or larger. The real moments on neptunium, and their order, may be quite different, or they may vanish.", "Neptunium has no stable isotope, so this crystal is radioactive.", "r²SCAN can give a metal moments that are too large, or that the real one lacks, and can choose the wrong order."], "caution": "Some of these results are doubtful; see the notes after them.", "structure": {"cell": {"a": 7.254, "b": 11.236, "c": 4.52, "beta": 98.05}, "sites": [["Cs", "2a", 0, 0, 0], ["Np", "4h", 0, 0.3243, 0.5], ["F", "4g", 0, 0.2755, 0], ["F", "4i", 0.4063, 0, 0.2462], ["F", "8j", 0.1894, 0.1508, 0.5653]], "relaxed_in": "r²SCAN", "before_relaxation": {"source": "a calculated one from the Alexandria database", "space_group": "C2/m", "cell": {"a": 7.257, "b": 11.43, "c": 4.554, "beta": 96.81}, "sites": [["Cs", "2a", 0, 0, 0], ["Np", "4h", 0, 0.3264, 0.5], ["F", "4g", 0, 0.2826, 0], ["F", "4i", 0.4076, 0, 0.2512], ["F", "8j", 0.1883, 0.1518, 0.5579]]}}, "values": {"formation_energy_eV_per_atom": -3.941, "energy_above_hull_meV_per_atom": 0, "cohesive_energy_eV_per_atom": 5.44, "band_gap_eV": 0.0, "states_at_fermi_level_per_eV_per_atom": 0.8, "unenhanced_sommerfeld_coefficient_mJ_per_K2_per_mol_of_atoms": 1.88, "density_g_per_cm3": 6.91, "volume_Å3_per_atom": 16.58, "magnetic_order": "ferromagnetic", "kind_of_order_is_decided_in_this_method": false, "net_moment_μB_per_formula_unit": 7.0, "formation_energy_with_spin_orbit_eV_per_atom": -3.921, "band_gap_with_spin_orbit_eV": 0.0, "states_at_fermi_level_with_spin_orbit_per_eV_per_atom": 0.86, "dimensions_of_bonding": 3, "is_polar": false, "nearest_neighbours_Å": {"Np–F": 2.33, "Cs–F": 3.0}, "neighbours": {"Cs": "12 F at 3.00 to 3.21 Å [distorted CsF₁₂ cuboctahedron]", "Np": "8 F (4 at 2.33, 2 at 2.34 and 2 at 2.38 Å)", "F1": "2 Np at 2.33 Å (153° apart) and 1 Cs at 3.10 Å", "F2": "2 Np at 2.34 Å (115° apart) and 1 Cs at 3.00 Å", "F3": "2 Np at 2.33 and 2.38 Å (116° apart) and 2 Cs at 3.06 and 3.21 Å"}, "shortest_distances_of_other_pairs_Å": {"Np–Np": 3.95}, "lowest_mixture_of_other_formulas": [{"formula": "Cs2Np6F25", "space_group": "P6/mmm", "share_of_atoms": 0.375, "formation_energy_eV_per_atom": -3.955, "structure_is_by_analogy": true}, {"formula": "NpF3", "space_group": "P6_3cm", "share_of_atoms": 0.318, "formation_energy_eV_per_atom": -4.219, "structure_is_by_analogy": true}, {"formula": "Cs2NpF6", "space_group": "P-3m1", "share_of_atoms": 0.307, "formation_energy_eV_per_atom": -3.622, "structure_is_from": "OQMD"}], "energy_above_that_mixture_meV_per_atom": -5}, "notes_on_the_results": {"notes": ["Through its 8 F, Np shares edges with 3 Np, and corners with 2 Np. That count leaves out Cs.", "The relaxed crystal is itself among the listed phases, one from Alexandria.", "The magnetic order is undecided, since the lowest states are too close to rank with confidence.", "A distortion to a lower symmetry strains the crystal by up to 0.2% and shifts atoms by up to 0.03 Å, which is averaged out in the structure that is given.", "Its Fermi level lies about 0.1 eV above a gap of about 0.5 eV, with 1 electron between them for every 11 atoms, and about 0.1 eV below a gap of about 1.0 eV, with 1 hole between them for every 11 atoms. r²SCAN puts the filled 5f levels of neptunium too high and the empty ones too low, which can close a gap, and then makes its magnetic order unreliable. Such salts are usually insulators, so the real crystal may well have a gap."]}, "run_times": {"relaxation_and_ground_state": ["The learned potential PET-OMat, first guess at the structure, which DFT may not use (11 atoms): 9 s on 4 vCPUs (Intel Xeon).", "r²SCAN single point (11 atoms, 60 k-points, spin-polarised): 58 s on 4 vCPUs (Intel Xeon).", "r²SCAN single point, 23 runs (spin-polarised): from 22 s (11 atoms, 175 k-points, light settings) to 5.2 min (22 atoms, 256 k-points) on 16 vCPUs, summing to 34 min.", "r²SCAN single point (22 atoms, 256 k-points, spin-polarised): 16 min on 32 vCPUs (AMD EPYC).", "r²SCAN relaxation, 2 runs (spin-polarised): 2.9 min (11 atoms, 224 k-points, 9 steps) and 7.3 min (22 atoms, 120 k-points, 6 steps) on 16 vCPUs.", "r²SCAN relaxation (22 atoms, 120 k-points, spin-polarised, 6 steps): 26 min on 32 vCPUs (AMD EPYC).", "r²SCAN relaxation, with its SCF unconverged (22 atoms, 120 k-points, spin-polarised): 8.7 min on 16 vCPUs (Intel Xeon).", "r²SCAN single point with band energies, 3 runs (11 atoms, 588 k-points, spin-polarised): from 2.0 min (bands at 44 k-points) to 4.5 min (bands at 349 k-points) on 16 vCPUs, summing to 9.6 min.", "r²SCAN single point with density of states (11 atoms, 120 k-points, 960-point k-mesh for the density of states, spin-polarised): 61 s on 16 vCPUs (AMD EPYC).", "r²SCAN+SOC single point with density of states (11 atoms, 120 k-points, 960-point k-mesh for the density of states): 8.1 min on 16 vCPUs (AMD EPYC).", "Together these used 41 vCPU-hours."]}}